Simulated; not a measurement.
{"formula": "LaVOSe2", "space_group": "C2/m", "property": "surface energy and work function", "of": {"face": "(1 0 0)", "terminations": ["O, with La at 0.79 Å beneath it as cut", "Se, with Se at 1.12 Å and 2 V at 1.65 Å beneath it as cut"]}, "method": {"name": "r²SCAN on a slab", "program": "dft", "known_error": "In our r²SCAN tests on four faces of Fe and Ni, work functions were 0.25 to 1.0 eV too low, and Fe's mean surface energy matched measurement; other magnets' are untested."}, "notes": ["The slab was started in the crystal's magnetic order, and no other was tried at the face.", "The surface stress is rough: in our test on one face of a metal, it went from 0.8 to 1.9 N/m with the mesh and the thickness.", "The moments are sizes, for each element's outermost atoms, however deep those lie. Each is within a sphere whose radius is about 0.4 of its atom's shortest bond, so a change in that bond at the face changes the value by that alone.", "The cut breaks 18.2 La–Se (3.17 to 3.27 Å) and 3.0 V–O (1.98 Å) bonds per nm², for the two new faces together.", "The slab's two sides differ, so its energy and stress are their means, and any pair of numbers is in the order of the terminations.", "The slab is bare and stoichiometric. A learned potential (PET-OMat) chose its cut and starting positions, from which r²SCAN relaxed it, with its middle held. A reconstruction may have been missed, and no other thickness was tried.", "The remaining notes are on the crystal's structure and ground state.", "One compound that might be among its lowest competing phases, La₁₃V₇O₁₅Se₁₆ (space group Cmc2_1, with 102 atoms in its primitive cell), went uncalculated, so the energy above the hull may be too low.", "r²SCAN can give a metal moments that are too large, or that the real one lacks, and can choose the wrong order."], "caution": "The crystal's structure or ground state is in some doubt; see the notes after the results.", "structure": {"cell": {"a": 11.755, "b": 3.887, "c": 8.492, "beta": 90.08}, "sites": [["La", "4i", 0.2306, 0, 0.6967], ["V", "2a", 0, 0, 0], ["V", "2d", 0, 0.5, 0.5], ["O", "4i", 0.3367, 0, 0.4429], ["Se", "4i", 0.0451, 0, 0.3007], ["Se", "4i", 0.3596, 0, 0.0358]], "relaxed_in": "r²SCAN", "starting_structure": "a measured one from the Crystallography Open Database", "slab": {"atoms": 20, "thickness_A": 11.8, "surface_cell": {"a": 3.89, "b": 8.49, "gamma": 90.0}}}, "values": {"mean_surface_energy_J_per_m2": 0.85, "work_function_eV": [2.37, 5.33], "mean_tensile_surface_stress_averaged_over_directions_N_per_m": 0.4, "outer_atoms_move_out_from_slab_middle_A": [{"O": -0.21}, {"Se": 0.04}], "moment_within_spheres_of_topmost_atoms_μB": [{"V": {"least": 1.69, "greatest": 2.3}}, {"V": 1.48}], "their_moment_within_spheres_in_the_crystal_μB": [{"V": {"least": 1.5, "greatest": 1.86}}, {"V": {"least": 1.5, "greatest": 1.86}}]}, "ground_state": {"method": "r²SCAN", "program": "dft", "energy_above_hull_meV_per_atom": 4, "magnetic_order": "antiferromagnetic", "kind_of_order_is_decided_in_this_method": false}, "notes_on_the_results": {"notes": ["Another cut of this face gives 0.8 J/m², as the mean of its two sides.", "The remaining notes are on the crystal's structure and ground state.", "The magnetic order is undecided, since the lowest states are too close to rank with confidence.", "The ground state's bands, in r²SCAN, touch or overlap only slightly, and that functional can close a real gap."]}, "run_times": {"this_property": ["The learned potential PET-OMat, first guess at the structure, which DFT may not use (20 atoms): 8 s on 4 vCPUs (Intel Xeon).", "The learned potential PET-OMat, screening and relaxations of candidate slabs, 5 runs: from 49 s (at most 96 atoms, 1 face) to 4.5 min (at most 96 atoms, 14 faces) on 16 vCPUs, summing to 8.7 min.", "r²SCAN relaxation in a fixed cell, 3 runs (spin-polarised, cell with vacuum): from 2.2 min (20 atoms, 50 k-points, 6 steps) to 7.8 min (40 atoms, 25 k-points, 10 steps) on 16 vCPUs (AMD EPYC), summing to 17 min.", "r²SCAN single point, 6 runs (spin-polarised): from 75 s (20 atoms, 560 k-points) to 5.9 min (40 atoms, 49 k-points, cell with vacuum) on 16 vCPUs (AMD EPYC), summing to 19 min.", "r²SCAN single point with band energies (40 atoms, 49 k-points, bands at 16 k-points, spin-polarised, cell with vacuum): 8.8 min on 16 vCPUs (AMD EPYC).", "r²SCAN relaxation in a fixed cell, with its SCF unconverged, 2 runs (60 atoms, 20 k-points, spin-polarised, cell with vacuum): 67 min to 2.7 h each on 16 vCPUs (AMD EPYC).", "r²SCAN relaxation in a fixed cell, out of memory (60 atoms, 20 k-points, spin-polarised, cell with vacuum): 6 s on 32 vCPUs (AMD EPYC).", "Together these used 75 vCPU-hours.", "These runs were for 4 cuts of its faces together."]}}